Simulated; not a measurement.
{"formula": "RbFeS2", "space_group": "Immm", "property": "electric field gradients and quadrupole couplings", "method": {"name": "r²SCAN+rVV10", "program": "dft", "known_error": "In our tests on 74 crystals, none a known magnet or with a U, 83 quadrupole couplings lay typically 10% from the measured ones, but small ones can be far off, and in four salts with nearly degenerate d orbitals Fe's Mössbauer splittings were mostly 1.6 to 3 times too large."}, "notes": ["The gradients are for atoms at rest. Vzz is the tensor's principal value of largest size. A coupling is the size of eQVzz/h, for the isotope's tabulated quadrupole moment Q (Stone, IAEA, INDC(NDS)-0833, 2021). A site's number counts its element's sites in the structure's order.", "The gradients are those of the magnetic state, whose order, uneven filling of the orbitals or slight distortion can give a site a gradient or an asymmetry that the structure's symmetry forbids. Where it makes a site's atoms differ, the largest is given. An NQR line leaves out the hyperfine field of that order, which would split it.", "The remaining notes are on the crystal's structure and ground state.", "A real form can lie above another if it is made at high pressure or temperature. DFT can also misrank two forms, as r²SCAN puts rutile above anatase, and hcp Co above bcc.", "Without a U, the gap in r²SCAN+rVV10 of a compound with moments on an open d shell can be several times too narrow.", "r²SCAN+rVV10 can choose the wrong magnetic order, or give one to a crystal that really has none."], "values": {"sites": {"Rb": {"Vzz_1e21_V_per_m2": 4.07, "asymmetry": 0.09, "Vzz_axis": "along c", "isotope": "87Rb", "quadrupole_coupling_size_MHz": 13.1, "highest_NQR_line_MHz": 6.58}, "Fe": {"Vzz_1e21_V_per_m2": -2.42, "asymmetry": 0.18}, "S1": {"Vzz_1e21_V_per_m2": -4.73, "asymmetry": 0.3, "isotope": "33S", "quadrupole_coupling_size_MHz": 7.94, "highest_NQR_line_MHz": 4.03}, "S2": {"Vzz_1e21_V_per_m2": -5.43, "asymmetry": 0.15, "isotope": "33S", "quadrupole_coupling_size_MHz": 9.12, "highest_NQR_line_MHz": 4.58}}}, "structure": {"cell": {"a": 5.386, "b": 6.854, "c": 11.232}, "sites": [["Rb", "4i", 0, 0, 0.3282], ["Fe", "4e", 0.2492, 0, 0], ["S", "4g", 0, 0.257, 0], ["S", "4j", 0.5, 0, 0.1583]], "relaxed_in": "r²SCAN+rVV10", "starting_structure": "a calculated one from the Materials Project"}, "ground_state": {"method": "r²SCAN+rVV10", "program": "dft", "energy_above_hull_meV_per_atom": 8, "magnetic_order": "antiferromagnetic"}, "notes_on_the_results": {"notes": ["The remaining notes are on the crystal's structure and ground state.", "The crystal lies 8 meV per atom above another structure of this formula, one from the Materials Project in space group C2/c."]}, "run_times": {"this_property": ["r²SCAN+rVV10 single point with electric field gradients (8 atoms, 240 k-points, spin-polarised): 26 s on 16 vCPUs (AMD EPYC)."]}}